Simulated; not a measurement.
{"property": "adsorption energy", "adsorbate": "N", "adsorbate_name": "nitrogen atom", "adsorbate_formula": "N", "surface": "bare monoclinic ZrO₂(-111)", "series": ["Adsorption of single atoms on bare monoclinic ZrO₂(-111), changing the element", "Adsorption of NHx on bare monoclinic ZrO₂(-111), changing the number of H", "Adsorption of N on bare oxides, changing the oxide", "Adsorption of N on monoclinic ZrO₂(-111), changing how the surface is ended"], "definition": "The energy of the slab with one adsorbate, less those of the relaxed clean slab and the free adsorbate, so that a negative one means binding. It has no zero-point, thermal or spin–orbit term.", "method": "Plane-wave PAW DFT, with a dipole correction and Gaussian smearing of 0.01 eV, extrapolated to none. r²SCAN+rVV10 relaxed the slabs at a cutoff of 570 eV with the Γ point. rev-vdW-DF2, RPBE-D3, HSE06-D3 and ωB97M-V are self-consistent single points on those structures, at 510 eV (570 for ωB97M-V). D3 is the dftd3 library's, with zero damping for RPBE and Becke–Johnson damping for HSE06. The free adsorbate is in a box, at Γ. The DFT code's cutoffs are the middle of a smooth edge, and its single points have its search for lower electronic states. Its runs with the adsorbate are spin-polarised, with the total moment held.", "slab": "The slab was cut from the bulk crystal, with 3 trilayers, of which the lowest is held. Its back is bare and relaxed. Its cell has 72 O and 36 Zr, and one adsorbate on one side, which is 0.75 per nm².", "search": "The learned potential PET-MAD with D3 proposed poses from 64 starts and 8 further moves. DFT took a few steps in 18 trials, starting with 1 or 3 unpaired electrons, and went on to relax 2. The search didn't look for reactions with the surface or for sites beneath it, which may lie lower. Starts were put in contact, so a barrier may lie between the gas and a structure here.", "known_errors": "Against 25 measured energies of small molecules on bare MgO, TiO₂ and ZnO, r²SCAN+rVV10 passed our check. It missed them by 0.12 eV on average (20% of their mean), always binding too strongly, and changes between like cases by 0.08 eV (23%). The other methods' errors in the energies were 9% in rev-vdW-DF2, 17% in RPBE-D3, 24% in HSE06-D3 and 19% in ωB97M-V. None of those adsorbates was a radical or a reactive fragment, so this case counts as unchecked. In 76 adsorptions of molecules on silicon and, less often, its oxide and nitride, mostly weak ones, the mean differences from our values corrected to CCSD(T) were 8% (0.05 eV) for r²SCAN+rVV10, 10% for rev-vdW-DF2, 12% for ωB97M-V, 15% for RPBE-D3 and 17% for HSE06-D3. In 70 random cases, two searches that were at least as thorough as this one differed by over 0.05 eV in five (by up to 1.2 eV, or about 50%), and in a sixth only one of them found a minimum with the molecule whole. So a lower structure is missed in a few per cent or more. In 25 cases, 1.3 to 2 times the area moved the energy by 0.02 eV on average (1%), and 0.19 at most. In 27 cases on nine crystalline faces, a slab half as thick again moved it by 0.01 eV on average (1%) and 0.08 at most, but on rutile TiO₂(110) the thickness moved it by up to 0.3 eV (12%).", "adsorption_energy_eV": {"r²SCAN+rVV10": -2.07, "rev-vdW-DF2": -2.45, "RPBE-D3": -2.25, "HSE06-D3": -2.17, "ωB97M-V": -1.9}, "the_same_from_half_of_N2_eV": {"r²SCAN+rVV10": 2.72, "rev-vdW-DF2": 2.71, "RPBE-D3": 2.8, "HSE06-D3": 2.74, "ωB97M-V": 3.1}, "in_r²SCAN+rVV10": {"geometry": {"about": "A bond here is a distance within 0.4 Å of the sum of two covalent radii, or 0.3 Å with H.", "binding": "It is bonded to 1 O and 2 Zr of the surface. Within the slab 1 Zr–O bond opened.", "bonds_to_the_surface": {"adsorbate N to surface Zr (which had bonds to 7 O)": {"ang": [2.1], "bond_index_ICOBI": [0.81]}, "adsorbate N to surface Zr (which had bonds to 6 O)": {"ang": [2.23], "bond_index_ICOBI": [0.49]}, "adsorbate N to surface O (which had bonds to 2 Zr)": {"ang": [1.29], "bond_index_ICOBI": [1.41]}}, "height_of_its_lowest_N_over_the_outermost_O_ang": -0.13, "largest_move_in_the_slab_but_for_H_ang": {"O": 1.36}, "shortest_distance_to_its_periodic_images_ang": 11.97}, "parts_of_the_energy_eV": {"straining_the_slab": 3.49, "joining_the_two_in_those_shapes": -5.56}, "rVV10's_term_within_the_whole_eV": -0.09, "bader_charges_e": {"net_on_the_adsorbate's_atoms": -0.52, "at_its_closest_bonds_before_and_after": {"surface Zr (which had bonds to 7 O)": [2.65, 2.61], "surface Zr (which had bonds to 6 O)": [2.65, 2.58], "surface O (which had bonds to 2 Zr)": [-1.21, -0.6]}}, "shift_of_the_vacuum_level_on_adsorption_eV": 0.2, "moments_muB": {"free_adsorbate": 3.0, "clean_slab": 0.0, "slab_with_the_adsorbate": 1.0, "of_which_on_the_adsorbate_by_hirshfeld": 0.51, "largest_on_an_atom_of_the_slab": {"O": 0.32}}, "vibrations": {"about": "Harmonic and unscaled. The slab is fixed but for atoms bonded to the adsorbate (unless 6.5 or more times as heavy as their partner), so some modes are partly the slab's. The zero-point change is with all of it fixed. The adsorbed list has only modes with over 12% of their kinetic energy on the adsorbate. Modes against the surface are rough, and those under 100 cm⁻¹ aren't listed.", "adsorbed_per_cm": [1318], "change_of_zero_point_energy_on_adsorption_eV": 0.11}, "other_relaxed_structures": [{"binding": "It is bonded to 1 O and 1 Zr of the surface.", "closest_bonds": ["adsorbate N to surface Zr (which had bonds to 6 O), 2.13 Å", "adsorbate N to surface O (which had bonds to 2 Zr), 1.36 Å"], "energy_from_the_same_zero_eV": -1.67}], "structure": {"about": "In Å, from the slab's nearest atom, with z along the outward normal.", "cell_ang": [[11.97, 0.0, 0.0], [-4.981, 11.115, 0.0], [0.0, 0.0, 26.0]], "adsorbate": ["N 0.87 -0.50 -0.81"], "nearest_atoms_of_the_slab": ["O 0.00 0.00 0.00", "Zr 1.85 -1.32 -2.47", "Zr -0.84 0.43 -1.91", "O 0.18 -0.44 -3.50", "O 0.64 -2.97 -2.08", "O 0.52 2.05 -2.02", "O 3.76 -1.41 -1.50", "O -1.99 -1.51 -1.59", "O 2.88 0.60 -2.98", "Zr 2.45 2.62 -2.46"]}}, "orbital_levels_from_the_vacuum_eV": {"about": "A thin slab's edges differ from a thick crystal's, and may be those of either face. An empty level within 1.2 eV of the vacuum is left out.", "r²SCAN+rVV10": {"clean_slab_over_the_whole_zone": {"highest_filled": -6.85, "lowest_empty": -2.74}, "free_adsorbate": {"highest_filled": -8.85, "lowest_empty": -3.11}, "with_the_adsorbate_on_the_mesh": {"highest_filled": -5.54, "lowest_empty": -3.81, "shares_of_those_on_the_adsorbate": [0.41, 0.36]}}, "HSE06": {"clean_slab_over_the_whole_zone": {"highest_filled": -7.54, "lowest_empty": -2.34}, "free_adsorbate": {"highest_filled": -9.79, "lowest_empty": -2.74}, "with_the_adsorbate_on_the_mesh": {"highest_filled": -6.11, "lowest_empty": -3.28, "shares_of_those_on_the_adsorbate": [0.43, 0.33]}}}, "runs_below": "They are those on the slab with its adsorbate, and any that ran out of memory. The references' had like inputs, and are left out with their warnings. The first steps were stopped after six on purpose, which the DFT code can call a failure.", "run_times": ["search for poses with the learned potential PET-MAD-S 1.6.0 and D3 (109 atoms): 661 s on 16 vCPUs (AMD EPYC).", "r²SCAN+rVV10 first steps from several poses in the DFT code, 5 runs (109 atoms): 314 to 715 s each on 8 vCPUs (AMD EPYC).", "r²SCAN+rVV10 relaxation (109 atoms): 95 s on 8 vCPUs (AMD EPYC).", "r²SCAN+rVV10 forces at displaced structures, for vibrations, in the DFT code (109 atoms): 761 s on 8 vCPUs (AMD EPYC).", "r²SCAN+rVV10 single point, 2 runs (109 atoms): 134 to 323 s each on 8 vCPUs (AMD EPYC).", "rev-vdW-DF2 and RPBE single points (109 atoms): 253 s on 8 vCPUs (Intel Xeon).", "HSE06 single point (109 atoms): 29 s on one H200.", "ωB97M-V single point (109 atoms): 56 s on one H200."]}